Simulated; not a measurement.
{"material": "amorphous Ge₁₉S₅₉Te₂₂", "family": "infrared chalcogenide glasses", "design": {"base": "S", "second": "Ge", "second_percent": 19, "third": "Te", "third_percent": 22, "fourth": null, "fourth_percent": 0}, "nominal_atomic_percent": {"Ge": 19.0, "S": 59.0, "Te": 22.0}, "method": "One cell of this glass, which learned potentials quenched from the melt and DFT then relaxed. One cell's values scatter about the glass's. The melts were cooled under a load, which was chosen to bring six trial glasses near their measured densities. So fast a quench leaves more disorder than a real glass has, and the composition may really crystallise or unmix. VASP then calculated the cells in r²SCAN+rVV10 at one k-point, without spin. A cell counts as relaxed if no force is over 0.15 eV/Å. A learned potential proposes how the ions follow a strain or a field, and directions in which it slides are pinned. That can leave one cell's modulus a fifth too high. The moduli are Voigt's averages, an upper bound. Neighbours are counted within 0.4 Å of the sum of their covalent radii but not across four-membered rings, and their means are over the atoms. The mean bond length averages each kind of bond's median. The formation energy is from the elements' crystals and molecules, whose runs had their own cutoff and k-meshes, with no correction. The electrons' responses are plain r²SCAN's. The spectrum is of independent electrons on a finer mesh, with the empty bands raised by HSE06's shift. Tauc's line is fitted where α is 100,000 to 400,000 per cm. The index is at 1550 nm, from that spectrum alone. The index leaves out the defects' absorption, below the Tauc gap or under 0.25 eV in r²SCAN. A nearly gapless cell's index can be a fifth from the others'.", "check_against_measurements": {"summary": "Against measurements on chalcogenide films and glasses, this method's mean error, and its root-mean-square error in a change, were: density 3% low and 4% (32 cases, and 1 with no value); Young's modulus 14% low and 20% (32 cases); index 7% high and 11% (18 cases); dielectric constant κ 4% high and 24% (8 cases, and 2 with no value); Tauc gap 22% low and 29% (27 cases). Over amorphous materials of all sorts, they were 1% high and 2% for 50 bond lengths, and 1% high and 13% for 53 coordination numbers. Between like materials the Tauc gap did no better than predicting no change. There were too few cases to judge dielectric constant κ. No formation energy or thermal conductivity was compared.", "properties": {"density": {"bar": "met", "least_change_taken_as_resolved": "10%"}, "Young's modulus": {"bar": "missed, with an error in a change of 20%, against a bar of 13% and 44% for predicting no change", "least_change_taken_as_resolved": "22%"}, "refractive index": {"bar": "missed, with an error in a change of 11%, against a bar of 3.5% and 22% for predicting no change", "least_change_taken_as_resolved": "13%"}, "mean bond length": {"bar": "missed, with an error in a change of 2.7% among films, against a bar of 2% and 22% for predicting no change", "least_change_taken_as_resolved": "4%"}, "mean coordination number": {"bar": "missed, with an error in a change of 13% (15% among films), against a bar of 10% and 69% for predicting no change", "least_change_taken_as_resolved": "17%"}}, "failed": {"Tauc gap, between like materials": "an error in a change of 29%, against a bar of 9% and 24% for predicting no change"}}, "atoms_in_the_cell": {"Ge": 19, "S": 59, "Te": 22}, "density_g_per_cm3": 3.324, "mean_coordination": 2.42, "mean_bond_length_angstrom": 2.328, "formation_energy_ev_per_atom": -0.108, "refractive_index": 2.482, "tauc_gap_ev": 1.375, "hse06_gap_between_levels_at_gamma_ev": 0.857, "failures": ["It gave no response to a field. The electrons didn't reach self-consistency.", "It gave no elastic constants. They came out unstable, which this method's noise can cause."], "structure_from_the_learned_potential": {"cubic_cell_side_angstrom": 14.447, "positions_angstrom": {"Ge": [[1.635, 2.828, 5.214], [2.051, 11.439, 7.294], [4.711, 4.15, 3.469], [12.038, 9.619, 1.373], [11.681, 11.024, 9.91], [12.366, 7.406, 9.748], [8.304, 8.599, 4.196], [2.881, 14.248, 5.474], [8.532, 10.032, 0.947], [8.26, 0.322, 6.337], [11.223, 1.565, 5.198], [0.997, 9.106, 5.199], [12.975, 4.32, 4.347], [0.294, 7.119, 11.521], [14.214, 11.643, 1.045], [13.725, 7.42, 3.515], [6.231, 6.579, 3.782], [11.302, 13.188, 7.102], [6.247, 4.536, 10.96]], "S": [[7.118, 8.352, 0.431], [9.549, 1.274, 0.509], [7.068, 2.402, 10.888], [13.904, 9.57, 0.168], [11.704, 7.937, 2.743], [7.385, 5.631, 9.425], [0.326, 1.458, 9.012], [13.977, 13.254, 13.947], [8.215, 11.964, 14.395], [11.459, 1.51, 14.294], [11.469, 5.783, 5.13], [4.353, 1.508, 5.668], [12.397, 11.579, 2.378], [2.561, 13.563, 7.587], [9.36, 0.628, 4.423], [1.695, 11.939, 2.041], [1.007, 8.731, 3.004], [1.095, 0.751, 4.563], [4.006, 4.492, 10.566], [1.0, 5.303, 12.552], [6.463, 2.75, 2.91], [8.42, 6.557, 3.255], [12.054, 9.307, 8.592], [10.893, 11.537, 5.726], [5.629, 5.064, 5.301], [3.687, 0.752, 1.974], [3.812, 10.098, 6.78], [1.112, 10.617, 9.107], [6.781, 13.248, 5.802], [4.938, 5.928, 2.103], [9.466, 8.381, 6.069], [8.882, 10.458, 3.11], [4.905, 10.485, 13.773], [0.667, 11.271, 5.568], [0.05, 6.838, 9.307], [12.148, 2.501, 3.395], [6.422, 2.319, 0.897], [5.232, 9.104, 0.783], [13.793, 7.725, 5.736], [2.724, 8.38, 6.419], [0.569, 0.206, 10.62], [14.084, 5.366, 2.735], [6.313, 5.344, 12.99], [9.486, 14.054, 8.061], [10.372, 9.282, 14.364], [12.675, 0.091, 6.002], [10.725, 2.951, 6.851], [12.905, 10.836, 11.732], [12.551, 12.799, 8.913], [3.052, 2.688, 6.904], [10.808, 6.187, 8.696], [12.831, 2.068, 9.009], [14.337, 3.897, 6.075], [12.515, 7.309, 11.966], [6.078, 8.662, 4.503], [9.584, 11.469, 10.658], [7.38, 2.285, 7.062], [3.89, 12.638, 4.315], [2.495, 3.95, 3.467]], "Te": [[6.111, 12.671, 11.365], [8.672, 9.332, 11.191], [5.969, 1.603, 8.883], [3.408, 13.034, 11.122], [3.085, 9.455, 9.989], [11.659, 1.016, 11.925], [3.838, 1.046, 12.512], [6.85, 9.145, 9.083], [5.79, 12.554, 0.28], [11.839, 12.488, 13.138], [5.638, 14.176, 3.685], [8.986, 10.549, 6.974], [1.209, 1.864, 12.384], [9.708, 4.61, 10.14], [12.537, 3.59, 10.928], [8.312, 3.355, 14.309], [3.541, 5.489, 12.761], [2.81, 13.609, 0.46], [3.1, 3.387, 0.049], [1.837, 9.078, 12.358], [9.47, 4.504, 5.503], [6.288, 11.851, 8.727]]}}, "structure_relaxed_by_dft": {"cubic_cell_side_angstrom": 14.481, "positions_angstrom": {"Ge": [[1.705, 2.822, 4.998], [2.191, 11.51, 7.267], [4.812, 4.003, 3.227], [11.941, 9.596, 1.474], [11.698, 11.019, 9.933], [12.362, 7.387, 9.771], [8.373, 8.492, 4.318], [3.111, 14.313, 5.292], [8.476, 10.064, 1.119], [8.279, 0.538, 6.564], [11.193, 1.557, 5.231], [1.108, 9.1, 5.218], [13.003, 4.292, 4.329], [0.246, 7.047, 11.581], [14.039, 11.657, 1.119], [13.797, 7.419, 3.554], [6.353, 6.446, 3.673], [11.194, 13.248, 7.197], [6.316, 4.845, 10.995]], "S": [[7.062, 8.42, 0.564], [9.634, 1.509, 0.422], [6.94, 2.622, 10.93], [13.799, 9.589, 0.237], [11.724, 7.908, 2.867], [7.534, 5.843, 9.45], [0.383, 1.327, 8.893], [13.79, 13.255, 14.058], [8.129, 12.079, 0.288], [11.548, 1.892, 14.403], [11.578, 5.751, 5.245], [4.548, 1.556, 5.553], [12.268, 11.564, 2.488], [2.777, 13.645, 7.423], [9.22, 0.725, 4.544], [1.536, 12.002, 2.082], [1.039, 8.731, 3.003], [1.249, 0.703, 4.408], [4.13, 5.145, 10.499], [1.082, 5.173, 12.447], [6.258, 2.366, 2.578], [8.573, 6.514, 3.252], [11.898, 9.279, 8.618], [10.468, 11.745, 5.758], [5.735, 4.854, 5.103], [3.462, 0.761, 1.447], [3.934, 10.166, 6.728], [1.257, 10.907, 9.181], [6.821, 13.334, 6.357], [5.154, 5.805, 1.906], [9.457, 8.387, 6.253], [8.985, 10.367, 3.265], [4.877, 10.588, 13.99], [0.757, 11.276, 5.567], [0.048, 6.942, 9.342], [12.097, 2.493, 3.397], [6.4, 2.291, 0.535], [5.179, 9.194, 0.938], [13.96, 7.686, 5.779], [2.841, 8.437, 6.49], [0.668, 14.455, 10.429], [14.107, 5.358, 2.714], [6.407, 5.541, 13.07], [9.571, 14.344, 8.262], [10.267, 9.28, 0.019], [12.589, 14.452, 5.923], [10.769, 2.958, 6.888], [12.878, 10.806, 11.785], [12.576, 12.768, 8.879], [3.228, 2.717, 6.64], [10.903, 6.106, 8.65], [12.918, 1.836, 8.917], [14.435, 3.772, 5.988], [12.47, 7.156, 11.988], [6.129, 8.492, 4.512], [9.599, 11.52, 10.661], [7.43, 2.514, 7.188], [4.031, 12.639, 4.14], [2.547, 4.022, 3.282]], "Te": [[6.53, 12.882, 11.689], [8.651, 9.457, 11.432], [5.859, 1.897, 8.895], [3.92, 13.516, 11.062], [2.989, 9.405, 10.1], [11.951, 1.249, 12.08], [3.697, 1.709, 12.091], [6.719, 9.021, 9.511], [5.664, 12.689, 0.523], [11.729, 12.469, 13.124], [6.347, 13.243, 3.96], [8.709, 10.555, 6.981], [0.913, 1.434, 12.378], [9.783, 4.563, 10.113], [12.592, 3.613, 10.623], [8.27, 3.57, 14.222], [3.542, 5.536, 12.844], [2.643, 13.315, 0.325], [2.906, 2.846, 0.189], [1.688, 9.089, 12.409], [9.526, 4.522, 5.5], [5.979, 11.75, 9.231]]}}, "run_times": ["melt and quench on a learned NEP in LAMMPS, and an anneal on PET-MAD-S 1.6, 6 runs (100 atoms): 1,039 to 1,087 s each on 4 vCPUs (AMD EPYC).", "r²SCAN+rVV10 relaxation in VASP, 6 runs (100 atoms): 449 to 2,054 s each on 16 vCPUs (AMD EPYC).", "r²SCAN response to a field in VASP, 3 runs (100 atoms): 2,419 to 14,210 s each on 16 vCPUs (AMD EPYC).", "r²SCAN+rVV10 force constants in VASP, 3 runs (100 atoms): 641 to 813 s each on 16 vCPUs (AMD EPYC, Intel Xeon).", "r²SCAN+rVV10 elastic constants in VASP, 5 runs (100 atoms): 956 to 1,256 s each on 16 vCPUs (AMD EPYC, Intel Xeon).", "HSE06 levels in VASP, 4 runs (100 atoms): 175 to 265 s each on 16 vCPUs (AMD EPYC, Intel Xeon).", "r²SCAN optical spectrum in VASP, 4 runs (100 atoms): 658 to 780 s each on 16 vCPUs (AMD EPYC).", "r²SCAN response to a field in VASP, with no result: 4,013 s on 16 vCPUs (Intel Xeon).", "r²SCAN+rVV10 elastic constants in VASP, with no result: 1,436 s on 16 vCPUs (Intel Xeon)."]}